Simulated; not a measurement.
{"formula": "CaLa3Y2Se6", "space_group": "C2/m", "property": "Bader charges", "method": {"name": "r²SCAN+rVV10, with Bader's analysis of the density", "program": "our DFT code", "known_error": "In our tests on over 100 crystals, our DFT code's and VASP's mean charges of an element differed by 0.01 e in the median, and by about 0.3 e at most, in perchlorates, where our DFT code's match a calculation with all the electrons."}, "notes": ["A Bader charge is not an oxidation state: in a salt it's usually smaller, and in an alloy it also counts how the atoms share the space.", "Our own script averages the atoms' charges, and gives any maximum of the density on a bond between two like atoms of a non-metal or metalloid to those atoms.", "Electrons between the atoms, as in an electride, count as an atom's unless the density has a maximum there."], "values": {"mean_charges_e": {"Ca": 1.42, "La": 1.48, "Y": 1.77, "Se": -1.57}, "mean_basin_volumes_Å3": {"Ca": 13.4, "La": 23.7, "Y": 16.1, "Se": 32.7}}, "structure": {"cell": {"a": 7.215, "b": 12.509, "c": 7.338, "beta": 109.17}, "sites": [["Ca", "2a", 0, 0, 0], ["La", "2d", 0, 0.5, 0.5], ["La", "4h", 0, 0.1649, 0.5], ["Y", "4g", 0, 0.3329, 0], ["Se", "4i", 0.2581, 0, 0.7707], ["Se", "8j", 0.2447, 0.1673, 0.2322]], "relaxed_in": "r²SCAN+rVV10", "starting_structure": "a calculated one from the Alexandria database"}, "ground_state": {"method": "r²SCAN+rVV10", "program": "our DFT code", "energy_above_hull_meV_per_atom": 17, "magnetic_order": "none"}, "run_times": {"this_property": ["Our DFT code, r²SCAN+rVV10 single point with Bader charges (12 atoms, 288 k-points): 26 s on 16 vCPUs (AMD EPYC)."]}}